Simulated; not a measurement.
{"formula": "Sc4Ni5Zn", "space_group": "P4/mmm", "property": "relaxed structure and formation energy", "method": {"name": "r²SCAN", "program": "dft", "known_error": "On alloys and other crystals with few anions or none in our tests, it missed measured formation enthalpies by 0.05 eV per atom and volumes by 1.5% on average. Its competing phases and elements may have used any of our builds. Put on one zero, their energies agreed within 0.13 meV per atom in nine of ten, but about one magnetic run in fifty ended in another state."}, "notes": ["A learned potential took the relaxation's first steps, and DFT finished it. No distortion of lower symmetry was looked for, except any that an order of spins or orbitals brings, so the crystal may be unstable against one.", "The hull is built from a list of measured and predicted phases of these elements, in the same method. Most of those were relaxed by a learned potential and then loosely by DFT, which in a few left the potential's cell as it was.", "In our tests the cohesive energies of 22 transition metals missed by 0.4 eV per atom on average, and a compound carries its elements' errors in proportion.", "The states at the Fermi level are averaged over about 0.1 eV.", "A label such as Sc1 counts that element's sites, in the structure's order.", "The formation energy is relative to hcp Sc (ferromagnetic in r²SCAN, unlike the real metal; the moments lower that metal by about 40 meV per Sc atom), ferromagnetic fcc Ni and hcp Zn.", "Our list of phases has no other structure of this formula, so none was compared."], "structure": {"cell": {"a": 3.118, "c": 15.194}, "sites": [["Sc", "2g", 0, 0, 0.1051], ["Sc", "2g", 0, 0, 0.3142], ["Ni", "1c", 0.5, 0.5, 0], ["Ni", "2h", 0.5, 0.5, 0.2115], ["Ni", "2h", 0.5, 0.5, 0.417], ["Zn", "1b", 0, 0, 0.5]], "relaxed_in": "r²SCAN", "before_relaxation": {"source": "a calculated one from the Alexandria database", "space_group": "P4/mmm", "cell": {"a": 3.143, "c": 15.337}, "sites": [["Sc", "2g", 0, 0, 0.1051], ["Sc", "2g", 0, 0, 0.3147], ["Ni", "1c", 0.5, 0.5, 0], ["Ni", "2h", 0.5, 0.5, 0.2113], ["Ni", "2h", 0.5, 0.5, 0.4157], ["Zn", "1b", 0, 0, 0.5]]}}, "values": {"formation_energy_eV_per_atom": -0.42, "energy_above_hull_meV_per_atom": 65, "cohesive_energy_eV_per_atom": 4.51, "band_gap_eV": 0.0, "states_at_fermi_level_per_eV_per_atom": 0.56, "unenhanced_sommerfeld_coefficient_mJ_per_K2_per_mol_of_atoms": 1.31, "density_g_per_cm3": 6.06, "volume_Å3_per_atom": 14.77, "magnetic_order": "none", "dimensions_of_bonding": 3, "is_polar": false, "nearest_neighbours_Å": {"Ni–Ni": 2.52, "Ni–Zn": 2.54, "Sc–Ni": 2.7}, "neighbours": {"Sc1": "8 Ni (4 at 2.72 and 4 at 2.73 Å) and 6 Sc (4 at 3.12, 1 at 3.18 and 1 at 3.19 Å)", "Sc2": "8 Ni at 2.70 Å, 1 Zn at 2.82 Å and 5 Sc (4 at 3.12 and 1 at 3.18 Å)", "Ni1": "8 Sc at 2.72 Å and 6 Ni (4 at 3.12 and 2 at 3.21 Å)", "Ni2": "8 Sc (4 at 2.70 and 4 at 2.73 Å) and 6 Ni (5 at 3.12 and 1 at 3.21 Å)", "Ni3": "6 Ni (1 at 2.52 and 5 at 3.12 Å), 4 Zn at 2.54 Å and 4 Sc at 2.70 Å", "Zn": "8 Ni at 2.54 Å and 2 Sc at 2.82 Å"}, "shortest_distances_of_other_pairs_Å": {"Zn–Zn": 3.12}, "lowest_mixture_of_other_formulas": [{"formula": "Sc2Ni2Zn", "space_group": "Immm", "share_of_atoms": 0.5, "formation_energy_eV_per_atom": -0.493, "structure_is_from": "OQMD"}, {"formula": "ScNi2", "space_group": "Fd-3m", "share_of_atoms": 0.3, "formation_energy_eV_per_atom": -0.488, "structure_is_from": "the Materials Project"}, {"formula": "ScNi", "space_group": "Pm-3m", "share_of_atoms": 0.2, "formation_energy_eV_per_atom": -0.466, "structure_is_from": "the Materials Project"}], "energy_above_that_mixture_meV_per_atom": 65}, "notes_on_the_results": {"notes": ["No lower state came from starting with parallel or opposed spins."]}, "run_times": {"relaxation_and_ground_state": ["The learned potential PET-OMat, first guess at the structure, which DFT may not use (10 atoms): 9 s on 4 vCPUs (AMD EPYC).", "r²SCAN single point, 15 runs (10 atoms): from 9 s (256 k-points, light settings) to 24 s (256 k-points, spin-polarised, light settings) on 4 vCPUs (AMD EPYC), summing to 4.7 min.", "r²SCAN single point, 5 runs (20 atoms, 128 k-points, spin-polarised, light settings): 12 to 22 s each on 16 vCPUs (AMD EPYC), summing to 79 s.", "r²SCAN relaxation, 2 runs (10 atoms): 11 s (288 k-points, 5 steps) and 12 s (576 k-points, 4 steps) on 16 vCPUs (AMD EPYC).", "r²SCAN single point with band energies (10 atoms, 324 k-points, bands at 162 k-points): 10 s on 16 vCPUs (AMD EPYC).", "Together these used 49 vCPU-minutes."]}}